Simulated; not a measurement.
{"formula": "Ti4N3S", "space_group": "P6_3/mmc", "property": "plasma frequency and Fermi velocity", "method": {"name": "r²SCAN", "program": "The DFT code and BoltzTraP2 26.3.1", "known_error": "In our tests on 28 metals, its plasma frequencies missed the measured ones by 13% in the median and were mostly too high, most of all in the magnets Fe and FeSn, at 1.7 and 2.6 times the measured."}, "notes": ["BoltzTraP2 interpolated the bands from 1600 irreducible k-points. The sums over the Fermi surface are at 300 K, without spin–orbit coupling. The plasma frequency is Drude's, unscreened. All electrons are taken to have one mean free path λ, which isn't calculated. Correlations that make electrons heavier are left out."], "values": {"plasma_frequency_eV": 3.68, "rms_fermi_velocity_1e5_m_per_s": 3.76, "resistivity_times_mean_free_path_1e-16_ohm_m2": 14.6, "lowest_plasma_frequency_eV": 2.91, "highest_plasma_frequency_eV": 4.0, "resistivity_times_mean_free_path_along_best_axis_1e-16_ohm_m2": 12.5, "resistivity_times_mean_free_path_along_worst_axis_1e-16_ohm_m2": 22.3}, "structure": {"cell": {"a": 3.076, "c": 20.908}, "sites": [["Ti", "4e", 0, 0, 0.1679], ["Ti", "4f", "1/3", "2/3", 0.0594], ["N", "2a", 0, 0, 0], ["N", "4f", "1/3", "2/3", 0.6143], ["S", "2c", "1/3", "2/3", 0.25]], "relaxed_in": "r²SCAN", "starting_structure": "a calculated one from the Open Quantum Materials Database"}, "ground_state": {"method": "r²SCAN", "program": "dft", "energy_above_hull_meV_per_atom": 51, "magnetic_order": "none"}, "notes_on_the_results": {"notes": ["The plasma frequency is 4.00 eV in the ab plane and 2.91 along c, with a root mean square of 3.68. On their own k-mesh, these sums have 0.39 states per eV and atom at the Fermi level.", "The resistivity times λ is 12.5 × 10⁻¹⁶ Ω m² in the ab plane and 22.3 along c, with a harmonic mean of 14.6."]}, "run_times": {"this_property": ["r²SCAN single point with band energies, 10 runs (16 atoms, 338 k-points): from 8 s (bands at 54 k-points) to 23 s (bands at 800 k-points) on 16 vCPUs (AMD EPYC), summing to 3.0 min.", "BoltzTraP2, band interpolation and Boltzmann transport, 5 runs (16 atoms, 12 bands): from 7 s (144 irreducible k-points) to 44 s (1,600 irreducible k-points) on 4 vCPUs (AMD EPYC), summing to 83 s.", "Together these used 54 vCPU-minutes."]}}